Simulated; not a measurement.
{"formula": "Ti4VS8", "space_group": "C2/m", "property": "relaxed structure and formation energy", "method": {"name": "r²SCAN", "program": "dft", "known_error": "On magnetic metals in our tests, it missed measured formation enthalpies by 0.08 eV per atom and volumes by 2% on average. Its competing phases and elements may have used any of our builds. Put on one zero, their energies agreed within 0.13 meV per atom in nine of ten, but about one magnetic run in fifty ended in another state."}, "notes": ["A learned potential took the relaxation's first steps, and DFT finished it. No distortion of lower symmetry was looked for, except any that an order of spins or orbitals brings, so the crystal may be unstable against one.", "The hull is built from a list of measured and predicted phases of these elements, in the same method. Most of those were relaxed by a learned potential and then loosely by DFT, which in a few left the potential's cell as it was.", "In our tests the cohesive energies of 22 transition metals missed by 0.4 eV per atom on average, and a compound carries its elements' errors in proportion.", "The states at the Fermi level are averaged over about 0.1 eV.", "A label such as Ti1 counts that element's sites, in the structure's order.", "The formation energy is relative to ω-Ti (lower in r²SCAN than its usual form), bcc V and orthorhombic S₈.", "Without a U, r²SCAN can turn an insulating sulfide or selenide with moments into a metal, as r²SCAN did GaV₄S₈ in our tests, though most such metals had no gap in HSE06 either.", "r²SCAN can give a metal moments that are too large, or that the real one lacks, and can choose the wrong order."], "caution": "Some of these results are doubtful; see the notes after them.", "values": {"formation_energy_eV_per_atom": -1.557, "energy_above_hull_meV_per_atom": 0, "cohesive_energy_eV_per_atom": 5.18, "band_gap_eV": 0.0, "states_at_fermi_level_per_eV_per_atom": 0.41, "unenhanced_sommerfeld_coefficient_mJ_per_K2_per_mol_of_atoms": 0.96, "density_g_per_cm3": 3.5, "volume_Å3_per_atom": 18.18, "magnetic_order": "antiferromagnetic", "kind_of_order_is_decided_in_this_method": true, "net_moment_μB_per_formula_unit": 0.0, "dimensions_of_bonding": 3, "is_polar": false, "nearest_neighbours_Å": {"Ti–S": 2.39, "V–S": 2.45}, "neighbours": {"Ti1": "6 S (2 at 2.40, 2 at 2.46 and 2 at 2.47 Å) [TiS₆ octahedron, angles 87 to 94°]", "Ti2": "6 S (1 at 2.39, 2 at 2.45 and 3 at 2.46 Å) and 1 V at 3.00 Å [TiS₆ octahedron, angles 86 to 93°]", "V": "6 S (4 at 2.45 and 2 at 2.46 Å) and 2 Ti at 3.00 Å [VS₆ octahedron, angles 87 to 93°]", "S1": "1 V at 2.46 Å and 3 Ti (1 at 2.46 and 2 at 2.47 Å)", "S2": "3 Ti (1 at 2.39 and 2 at 2.40 Å)", "S3": "1 V at 2.45 Å and 3 Ti (1 at 2.45 and 2 at 2.46 Å)"}, "shortest_distances_of_other_pairs_Å": {"Ti–Ti": 3.27}, "lowest_mixture_of_other_formulas": [{"formula": "Ti5VS10", "space_group": "P-1", "share_of_atoms": 0.615, "formation_energy_eV_per_atom": -1.543, "structure_is_by_analogy": true}, {"formula": "Ti3VS6", "space_group": "R-3", "share_of_atoms": 0.385, "formation_energy_eV_per_atom": -1.562, "structure_is_from": "the Materials Project"}], "energy_above_that_mixture_meV_per_atom": -7}, "structure": {"cell": {"a": 11.682, "b": 6.849, "c": 8.257, "beta": 134.31}, "sites": [["Ti", "4g", 0, 0.2616, 0], ["Ti", "4i", 0.2603, 0, 0.5078], ["V", "2c", 0, 0, 0.5], ["S", "4i", 0.0307, 0, 0.8267], ["S", "4i", 0.4578, 0, 0.1662], ["S", "8j", 0.2095, 0.2456, 0.6684]], "relaxed_in": "r²SCAN", "before_relaxation": {"source": "a guess, made by putting other elements into another crystal's structure, and relaxing or resizing it with learned potentials", "space_group": "C2/m", "cell": {"a": 11.627, "b": 6.884, "c": 8.276, "beta": 134.12}, "sites": [["Ti", "4g", 0, 0.2621, 0], ["Ti", "4i", 0.2587, 0, 0.5085], ["V", "2c", 0, 0, 0.5], ["S", "4i", 0.0308, 0, 0.8273], ["S", "4i", 0.4578, 0, 0.1652], ["S", "8j", 0.2098, 0.2465, 0.6682]]}}, "notes_on_the_results": {"notes": ["Through its 6 S, Ti1 shares edges with 6 Ti, and corners with 4 V. Through its 6 S, Ti2 shares a face with 1 V, edges with 6 Ti, and corners with 2 V. Through its 6 S, V shares faces with 2 Ti, and corners with 12 Ti.", "Learned potentials relaxed some other structures of this formula and put them higher, and DFT didn't calculate them, so one may still be lower. The nearest is in space group R-3m, and is estimated to lie about 45 meV per atom higher.", "The relaxed crystal is itself among the listed phases, one built by analogy with a form of FeTi₄S₈."]}, "run_times": {"relaxation_and_ground_state": ["The learned potential PET-OMat, first guess at the structure, which DFT may not use (13 atoms): 8 s on 4 vCPUs (Intel Xeon).", "r²SCAN single point (13 atoms, 45 k-points, spin-polarised): 14 s on 4 vCPUs (AMD EPYC).", "r²SCAN single point, 9 runs: from 7 s (13 atoms, 192 k-points, light settings) to 56 s (26 atoms, 180 k-points, spin-polarised) on 16 vCPUs, summing to 3.8 min.", "r²SCAN relaxation (13 atoms, 180 k-points, spin-polarised, 6 steps): 27 s on 16 vCPUs (AMD EPYC).", "r²SCAN single point with band energies (26 atoms, 180 k-points, bands at 144 k-points, spin-polarised): 2.2 min on 16 vCPUs (AMD EPYC).", "Together these used 1.7 vCPU-hours."]}}